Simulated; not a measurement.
{"formula": "TiGeO4", "space_group": "P2_1/c", "property": "orbital make-up of the electronic states", "method": {"name": "r²SCAN, with Löwdin's projections of the states", "program": "our DFT code", "known_error": "In our tests on 61 crystals, our DFT code and VASP agreed within 0.05 eV on a centre and 1 point on a share nine times in ten, but another choice of orbitals often changes a share by 10 to 60% of itself, and typically moves a centre by 0.1 eV, or by 0.3 for an early metal's d and 0.7 for a metal's p."}, "notes": ["Our DFT code projects the states on free atoms' orbitals, made orthogonal by Löwdin's method, and our own script averages over energy, so counts and shares are approximate.", "A shell's centre is the mean energy of the middle 80% of its filled states, over all its element's atoms, and its marks are the means around their 10% and 90% points. Its count includes its share of the bonds, so a formally empty shell has one too.", "What a shell has below the lowest energy that is counted, as in the 2s bands of N, O and F, is left out, so its count can be short.", "Energies are from the valence-band top, and states are counted down to −12 eV, or −17 for Ge 4s. A shell may have gaps between its marks, so its centre is a mean and needn't be a level. Weight in a distant band can pull a mark far out, and the centre too.", "The shares of the highest filled and the lowest empty state are means over any states that are degenerate with them. Those within 0.3 eV can differ, since a flatter band nearby can outweigh that state.", "The rest of the states lies in shells that aren't named, such as most elements' outer s, or in no orbital, as between the atoms. Most metals' empty p shells aren't projected on, so their neighbours' counts and shares take in part of that weight.", "The remaining notes are on the crystal's structure and ground state.", "The gap in r²SCAN is typically 20 to 30% too narrow, by our tests."], "structure": {"cell": {"a": 5.373, "b": 4.492, "c": 5.347, "beta": 113.47}, "sites": [["Ti", "2a", 0, 0, 0], ["Ge", "2d", 0.5, 0, 0.5], ["O", "4e", 0.1603, 0.1864, 0.3554], ["O", "4e", 0.3534, 0.7023, 0.6571]], "relaxed_in": "r²SCAN", "starting_structure": "a calculated one from the Alexandria database"}, "values": {"filled_shells": {"Ti 3d": {"electrons_per_atom": 1.9, "centre_eV": -3.85, "lower_mark_eV": -6.0, "upper_mark_eV": -1.8}, "Ge 4s": {"electrons_per_atom": 0.6, "centre_eV": -8.12, "lower_mark_eV": -9.2, "upper_mark_eV": -5.3}, "Ge 4p": {"electrons_per_atom": 0.9, "centre_eV": -5.19, "lower_mark_eV": -6.9, "upper_mark_eV": -3.1}, "O 2p": {"electrons_per_atom": 4.9, "centre_eV": -3.07, "lower_mark_eV": -6.2, "upper_mark_eV": -1.1}}, "shares_within_0.3_eV_of_the_valence_band_top_percent": {"O 2p": 98, "Ti 3d": 1, "the rest": 1}, "shares_within_0.3_eV_of_the_conduction_band_bottom_percent": {"Ti 3d": 84, "Ge 4s": 9, "O 2p": 6, "the rest": 1}, "shares_of_the_highest_filled_state_percent": {"O 2p": 98, "Ti 3d": 1}, "shares_of_the_lowest_empty_state_percent": {"Ti 3d": 84, "Ge 4s": 9, "O 2p": 6, "the rest": 1}}, "ground_state": {"method": "r²SCAN", "program": "our DFT code", "energy_above_hull_meV_per_atom": 46, "magnetic_order": "none"}, "run_times": {"this_property": ["Our DFT code, r²SCAN single point with density of states (12 atoms, 150 k-points, 1,716-point k-mesh for the density of states): 17 s on 16 vCPUs (AMD EPYC)."]}}